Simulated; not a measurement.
{"formula": "GeP", "space_group": "R-3m", "property": "optical response and colour of a metal", "method": {"name": "r²SCAN+rVV10", "program": "dft", "known_error": "In our tests on 21 metals, its reflectance near 633 nm missed the measured one by 4 percentage points in the median, but by 19 to 28 in copper, TiN and AuAl₂, and in an earlier test by 38 in VN."}, "notes": ["The spectrum is that of independent particles, without local fields or spin–orbit coupling. The free electrons' damping isn't calculated, but taken as 0.1 eV. The transitions between bands are smeared by 0.1 eV, and their lifetimes, which would smooth peaks and dips, are left out.", "A reflectance is a flat surface's at normal incidence, and the colour is that of its mirror reflection in daylight. They and ε are means over polarisations. The film is free-standing and has that mean ε, and the sunlight is AM1.5G. The sphere is far smaller than the wavelength, and a value for a range is a mean over photon energy.", "Local fields would change ε most for light polarised perpendicular to its layers."], "caution": "Some of these results are doubtful; see the notes after them.", "structure": {"cell": {"a": 3.626, "c": 23.023}, "sites": [["Ge", "6c", 0, 0, 0.0531], ["P", "6c", 0, 0, 0.2349]], "relaxed_in": "r²SCAN+rVV10", "starting_structure": "a calculated one from the Alexandria database"}, "values": {"unscreened_plasma_energy_of_free_electrons_eV": null, "polarisation_of_plasmon_and_onset": "none, as they are those of the mean ε", "lowest_plasmon_eV": null, "interband_onset_eV": 1.88, "reflectance_percent": {"450 nm": 40, "550 nm": 37, "633 nm": 36, "650 nm": 36}, "permittivity_at_633_nm": {"ε1": 16, "ε2": 1.8}, "interband_ε2": {"0.5 eV": 0.0, "0.75 eV": 0.0, "1 eV": 0.01, "1.25 eV": 0.03, "1.5 eV": 0.13, "2 eV": 2.2, "3 eV": 7.8, "5 eV": 16}, "colour_CIELAB": {"L*": 67, "a*": 0, "b*": -3, "C*": 3}, "sunlight_absorbed_by_an_opaque_piece_percent": 66, "daylight_through_a_10_nm_film_percent": 47, "width_of_hyperbolic_range_eV": 0.0, "absorption_of_a_small_sphere_in_water_um2_per_um3": {"400 to 700 nm": 3.0, "700 to 1350 nm": 0.07}, "mean_interband_ε2_from_800_to_2500_nm": 0.03}, "ground_state": {"method": "r²SCAN+rVV10", "program": "dft", "energy_above_hull_meV_per_atom": 18, "magnetic_order": "none"}, "notes_on_the_results": {"notes": ["In this method it is a semimetal, whose few free carriers depend on how the Fermi level is smeared. Their plasma energy comes out about 0.8 eV (0.6 across c and 1.0 along c), which is too rough to count as a value, and the plasmon gets none either.", "Up to 8 eV, the mean ε₂ of the transitions between bands has a local peak of 24 at 4.4 eV. It first reaches 1 at 1.88 eV.", "At 633 nm, depending on the polarisation, it reflects 35% across c and 38% along c, a contrast of 3 points.", "The absorption of a small sphere of it in water has no strong, clear peak between 0.5 and 5 eV, but rises to 31 μm² per μm³ by 5 eV. The sphere's plasmon needs ε₁ near −3.5 and a small ε₂.", "From 4.60 eV to 6.08 eV, ε₁ is negative for one polarisation and positive for another. But to count as hyperbolic it has to be larger in size than ε₂ in both, and no such range is 0.05 eV wide. Within that stretch it comes nearest at 5.52 eV, where ε is −8.2 + 14i across c and 5.8 + 9.7i along c.", "The remaining notes are on the crystal's structure and ground state.", "The crystal lies 18 meV per atom above another structure of this formula, a measured one (COD 1562070) in space group C2/m.", "The ground state's bands, in r²SCAN+rVV10, touch or overlap only slightly, and that functional can close a real gap."]}, "run_times": {"this_property": ["r²SCAN+rVV10 single point with independent-particle optics (4 atoms, 722 k-points, 361-point k-mesh for the optics, 45 bands, k·p interpolation between the k-points): 37 s on 4 vCPUs (Intel Xeon)."]}}